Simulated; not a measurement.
{"formula": "Sc2(CN2)3", "space_group": "R-3c", "property": "point defect", "of": {"defect": "interstitial Li"}, "method": {"name": "HSE06 supercell at one k-point, with the atoms held where r²SCAN left them after a search in PBEsol, and corrected for its size", "program": "VASP 6.6.1, with our DFT code for the band gap and the permittivities, and pydefect 0.10.1 for the correction"}, "notes": ["Charges from +1 to −1 were calculated, in a supercell of 66 atoms whose images lie 10.2 Å apart. There, at one mean-value k-point, away from Γ, VASP relaxed six defect structures with PBEsol, and then, with r²SCAN, the best at each charge that the defect held. A relaxation stops, often at its first step in the second functional, once it is predicted to gain under 4 meV more in the first or 8 meV in the second, and that gain is counted. One that runs out of steps may have up to 50 meV left. The size correction (after Kumagai and Oba) uses a static permittivity of 7.6 to 18.4 by axis.", "Only its likeliest places were calculated, so a lower one may have been missed. Only the nearest neighbours are listed, so longer bonds may be left out.", "The remaining notes are on the crystal's structure and ground state.", "The gap in r²SCAN is typically 20 to 30% too narrow, by our tests."], "caution": "Some of these results are doubtful; see the notes after them.", "values": {"host_band_gap_eV": 4.67, "stable_charges": [1, 0], "further_charges_may_be_stable": true, "transition_levels": [{"charges": "+1/0", "above_valence_band_eV": 4.33, "below_conduction_band_eV": 0.34}]}, "structure": {"cell": {"a": 5.958, "c": 28.96}, "sites": [["Sc", "12c", 0, 0, 0.1649], ["C", "18e", 0.3026, 0, 0.25], ["N", "36f", 0.0011, 0.4021, 0.957]], "relaxed_in": "r²SCAN", "starting_structure": "a calculated one from the Materials Project"}, "ground_state": {"method": "r²SCAN", "program": "our DFT code", "energy_above_hull_meV_per_atom": 0, "magnetic_order": "none"}, "notes_on_the_results": {"notes": ["VASP then ran HSE06 on three of the defect's structures and on the perfect cell, with the atoms held. Those are the states that were stable in r²SCAN or might become so, and the hybrid hasn't tested any other charge. The valence-band top is the perfect cell's highest level, moved by r²SCAN's step from its k-point to the true top, and the gap of 4.7 eV is HSE06's by our DFT code.", "As the Fermi level rises through the gap, the defect's charge goes from +1 to 0. (+1/0) lies 4.33 eV above the valence-band top and 0.34 eV below the conduction-band bottom. No negative state was found to be stable in the gap (but no starting structure put a second electron into the first one's distortion).", "Counting from the valence-band top, the study from r²SCAN's energies, in the same gap, has (+1/0) at 4.06 eV. That study's energy at a charge of 0 isn't plain r²SCAN's, whose self-interaction tends to spread a carrier. The trapped electron's energy is taken from its orbital, as calculated in the same structure without that carrier.", "At a charge of +1, it has 6 N at 2.41 to 2.49 Å. At a charge of 0, with one unpaired electron and 57% of the atoms' spin on two Sc, it has 6 N at 2.25 to 2.51 Å.", "With self-interaction taken out, the study in r²SCAN traps an electron 0.61 eV from the conduction-band bottom, at a charge of 0. Methods can differ by half an eV or more on such a carrier, even on one structure.", "HSE06 often makes so wide a gap too narrow, by a few tenths of an eV or, in the widest, by over 2 eV, so levels may lie further from one edge or both than is given, and one just inside the true gap may be missed."], "on_the_method": {"known_error": "This sort of defect wasn't checked systematically, but donors' levels deeper than 0.1 eV were 0.3 eV from measured ones on average, and anion vacancies' 0.5 eV."}}, "run_times": {"this_property": ["Our DFT code, r²SCAN single point (22 atoms, 32 k-points): 6 s on 4 vCPUs (AMD EPYC 9R45).", "Our DFT code, HSE06 single point with band energies (22 atoms, 25 k-points, bands at 6 k-points): 93 s on 16 vCPUs (AMD EPYC).", "Our DFT code, r²SCAN single point with band energies (22 atoms, 64 k-points, bands at 4 k-points): 9 s on 4 vCPUs (AMD EPYC).", "Our DFT code, r²SCAN DFPT Γ-point phonons, permittivity and Born charges with their ground state (22 atoms, 32 k-points, further k-points of its own for the field's response): 82 s on 4 vCPUs (Intel Xeon 6975P-C).", "pydefect, finite-size charge corrections, 13 runs: 2 to 4 s each on 4 vCPUs (AMD EPYC), summing to 39 s.", "Its runs, timed or not, include those on the perfect crystal, and the semilocal search for the defect's structures."]}}